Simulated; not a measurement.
{"formula": "K2Pb(CO3)2", "space_group": "R-3m", "property": "band gap", "method": {"name": "HSE06, without phonons or spin–orbit coupling, but for the values that name the coupling", "program": "dft", "known_error": "In our tests on 56 compounds of Tl, Pb or Bi, HSE06 without spin–orbit coupling missed the measured gap by 0.5 eV on average, and was usually too wide."}, "notes": ["HSE06's band edges were sought on its k-mesh, at points where the ground state's bands lie at or near their edges, and where its own levels pointed to a narrower gap. So a place that symmetry doesn't fix is usually taken from those bands, and is only rough.", "The change that spin–orbit coupling makes to the gap is from HSE06 made self-consistent with it.", "In our tests on 16 gaps under 4 eV, HSE06 with the coupling was 0.2 eV narrower than measured on average, and it can be 1 eV narrower in an ionic crystal.", "Coordinates of k are in the reciprocal axes of the conventional cell."], "values": {"band_gap_eV": 4.58, "gap_type": "indirect", "valence_top_at": "near k = (0.35, 0.35, 0)", "conduction_bottom_at": "zone-boundary point k = (0.5, 0, 0.5)", "least_direct_gap_eV": 4.81, "least_direct_gap_at": "zone-boundary point k = (0.5, 0, 0.5)", "band_gap_with_spin_orbit_eV": 4.27, "least_direct_gap_with_spin_orbit_eV": 4.51}, "structure": {"cell": {"a": 5.434, "c": 19.517}, "sites": [["K", "6c", 0, 0, 0.2022], ["Pb", "3a", 0, 0, 0], ["C", "6c", 0, 0, 0.4203], ["O", "18h", 0.1371, 0.8629, 0.579]], "relaxed_in": "r²SCAN", "starting_structure": "a calculated one, made by putting other elements into a structure from the Materials Project or the Crystallography Open Database and relaxing it with the learned potential PET-OMat"}, "ground_state": {"method": "r²SCAN", "program": "dft", "energy_above_hull_meV_per_atom": 18, "band_gap_eV": 3.53, "band_gap_with_spin_orbit_eV": 3.26, "magnetic_order": "none"}, "run_times": {"this_property": ["HSE06 single point with band energies, 2 runs (11 atoms): 13 s (36 k-points, bands at 3 k-points) and 14 s (25 k-points, bands at 2 k-points) on 16 vCPUs (Intel Xeon).", "HSE06+SOC single point with band energies (11 atoms, 25 k-points, bands at 2 k-points): 90 s on 16 vCPUs (Intel Xeon).", "Together these used 31 vCPU-minutes."]}}